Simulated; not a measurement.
{"formula": "C13H11N3O2", "space_group": "Cc", "property": "spin–orbit splittings at the band edges", "method": {"name": "r²SCAN with spin–orbit coupling", "program": "dft", "known_error": "In our tests on 11 semiconductors with no atom heavier than tellurium, r²SCAN's split-off energies were typically 5% under the measured ones (in Carrier and Wei, arXiv:cond-mat/0403409), while its gaps are usually too narrow, and its spin splittings have had only one test against measurement (Sakano et al., arXiv:1205.3005)."}, "notes": ["The bands, and so the gap, were made self-consistent with spin–orbit coupling, with no atom moved."], "caution": "The crystal's structure or ground state is in some doubt; see the notes after the results.", "structure": {"cell": {"a": 6.039, "b": 23.123, "c": 7.869, "beta": 97.03}, "sites": [["C", "4a", 0, -0.0004, 0], ["C", "4a", 0.016, 0.2136, 0.9729], ["C", "4a", 0.0653, 0.1195, 0.5469], ["C", "4a", 0.1016, 0.3106, 0.8614], ["C", "4a", 0.0775, 0.1572, 1.0136], ["C", "4a", 0.171, 0.027, 0.4307], ["C", "4a", 0.1611, 0.2506, 0.8981], ["C", "4a", 0.2079, 0.0869, 0.4549], ["C", "4a", 0.2833, 0.1361, 0.978], ["C", "4a", 0.3601, 0.4669, 0.0918], ["C", "4a", 0.3684, 0.2293, 0.8644], ["C", "4a", 0.3926, 0.4074, 0.1138], ["C", "4a", 0.4278, 0.1723, 0.9038], ["H", "4a", -0.0358, 0.1295, 0.0735], ["H", "4a", 0.0874, 0.3443, 0.3763], ["H", "4a", 0.0953, 0.1652, 0.5666], ["H", "4a", 0.2107, 0.3367, 0.7907], ["H", "4a", 0.281, 0.0024, 0.3589], ["H", "4a", 0.2819, 0.383, 0.1847], ["H", "4a", 0.3323, 0.0918, 1.0076], ["H", "4a", 0.3561, 0.2697, 0.4992], ["H", "4a", 0.4815, 0.087, 0.3196], ["H", "4a", 0.4831, 0.2576, 0.8081], ["H", "4a", 0.4698, 0.4547, 0.4828], ["O", "4a", 0.0682, 0.4648, 0.2518], ["O", "4a", 0.1707, 0.4518, 0.6604], ["N", "4a", 0.1898, 0.4946, 0.1709], ["N", "4a", 0.3834, 0.1117, 0.3892], ["N", "4a", 0.4285, 0.1678, 0.4184]], "relaxed_in": "r²SCAN+rVV10", "starting_structure": "a measured one from the Crystallography Open Database"}, "values": {"r²SCAN_gap_without_the_coupling_eV": 1.62, "r²SCAN_gap_with_the_coupling_eV": 1.62, "valence_top_at": "Γ", "conduction_bottom_at": "Γ", "valence_spin_splitting_meV": 0, "valence_spin_splitting_coefficient_α_eV_Å": "under 0.05", "conduction_spin_splitting_meV": 0, "conduction_spin_splitting_coefficient_α_eV_Å": "under 0.05"}, "ground_state": {"method": "r²SCAN+rVV10", "program": "dft", "energy_above_hull_meV_per_atom": 339, "magnetic_order": "none"}, "notes_on_the_results": {"notes": ["Without the coupling, neither edge is a threefold level that lies clear of the other bands, so no split-off energy is given.", "Spins at the valence edge: the band's two branches lie within 1 meV of each other. Near Γ they have no splitting that is linear in k, or one with a coefficient under 0.05 eV Å.", "Spins at the conduction edge: the band's two branches lie within 1 meV of each other. Near Γ they have no splitting that is linear in k, or one with a coefficient under 0.05 eV Å.", "The remaining notes are on the crystal's structure and ground state.", "The crystal's relaxation moved far from the starting structure.", "Its volume ends 9% smaller and its cell's c ends 8% shorter than in the measured structure from which it began. The calculation leaves out thermal and zero-point expansion.", "In our tests on crystals of molecules, so narrow a gap in r²SCAN+rVV10 was typically 25 to 40% narrower than HSE06's, which may itself be too narrow."]}, "run_times": {"this_property": ["r²SCAN single point, 2 runs (58 atoms): 10 s (24 k-points) and 32 s (72 k-points) on 16 vCPUs (Intel Xeon).", "r²SCAN single point with band energies, 2 runs (58 atoms, 24 k-points): 15 s (bands at 5 k-points) and 40 s (bands at 64 k-points) on 16 vCPUs (Intel Xeon).", "r²SCAN+SOC single point with band energies (58 atoms, 24 k-points, with a search for the band edges over many further k-points): 3.0 min on 16 vCPUs (Intel Xeon).", "Together these used 75 vCPU-minutes."]}}